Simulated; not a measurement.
{"fragment": "Cl", "formula": "Cl", "covered_by": "O*, 6 in the cell, or 5.8 a nm²", "face": "Ir(111)", "about": "Part of a network of reactions for the thermal atomic layer deposition of Ir on itself. The slab was cut from the crystal at rev-vdW-DF2's lattice (a = 3.859 Å), and is 11.1 Å thick, with its lowest 67% of atoms held. In rev-vdW-DF2's tests of this slab with Cl, CO and an adatom, a finer k-mesh than the energies' moved an energy of adsorption by up to 0.02 eV (1.0%), a wider cell (where the site was the same) by 0.05 eV (2.3%), and more held layers by 0.06 eV (2.9%), where the percentages are of those energies' mean size.", "method": "Plane-wave PAW DFT in our DFT code. rev-vdW-DF2 made the structures and vibrations, from starts that learned potentials proposed, and r²SCAN+rVV10, optB88-vdW and RPBE are single points on those structures. optB88-vdW is close kin to rev-vdW-DF2, so their agreement shows little. RPBE has no dispersion, so it binds large fragments too weakly, to the slab and to each other. A star marks what is adsorbed. Energies are electronic, with no zero-point energy unless they say so. PET-MAD ran with D3 dispersion. The slab is Ir96, with its lowest 64 atoms held, in a cell of 1.03 nm² by 27.5 Å, with a dipole correction. Its k-mesh is 2×2 shifted for structures and 3×3 shifted for energies, which are extrapolated from a Gaussian smearing of 0.2 eV. Each energy had a search for lower electronic states. rev-vdW-DF2's also tested for a magnet, and the other methods have spin only where it found one. In a bond or a structure the slab's atoms are marked (s) and the layer's (l), and z is from the slab's highest atom under the layer alone. Atoms count as bonded within 1.22 times the sum of their covalent radii plus 0.1 Å, and hollows of different stacking aren't told apart. Wavenumbers are with the slab held still, so by the reduced mass the stretch of a bond to one of its atoms is too low, by up to about half where that atom is much the lighter. The layer is held still too, so the stretch of a heavy atom's bond to one of its light atoms can be several times too low. The layer's copies are spectators, and whatever the equation names is added to them. Every structure has that same count, which stay whole on the slab but are arranged anew, and its energy is taken against the layer alone, as its own search arranged it, which needn't be the lowest way. What is added can squeeze the spectators into the rest of a small cell, which can cost more than on a wide face at this coverage. Only a metal atom that is added, bare or in a complex, may bond to spectators, and not if one of its ligands is their like. Any other bond to one counts as another species, and so as another step. Whether such a layer would form, or last at a process's temperature, isn't tested here.", "the_layer_alone_in_rev-vdW-DF2": {"copies_by_their_bonds": {"O to 3 Ir": 6}}, "known_errors": ["Against 9 binding energies of H, O and small molecules on Ru, Rh and Ir, derived from measurements, the mean absolute error was 0.33 eV (29% of the mean size) in rev-vdW-DF2, 0.49 (43%) in r²SCAN+rVV10, 0.33 (29%) in optB88-vdW and 0.29 (25%) in RPBE. In rev-vdW-DF2, all of them were too strong. RPBE's error is mostly that of NH₃ and two alkanes, which it binds too weakly or not at all. In rev-vdW-DF2, 7 differences between them of over 0.2 eV (0.61 on average) were 25% off, and 100% had the right sign. So rev-vdW-DF2 missed our pass mark (0.2 eV and 25%, with differences under 50% off and 85% right in sign). Trends between faces are barely tested. No measured case had a halogen, a precursor or a large ligand, or was on Mo or a compound.", "That check is of clean faces. Among spectators only two values were checked, water's binding among O on Ru and CO's barrier to burning among O on Rh (with 0.44 of a layer, against the measured 0.5), and the mean absolute error was 0.18 eV (20% of the mean size) in rev-vdW-DF2, 0.33 (37%) in r²SCAN+rVV10, 0.18 (21%) in optB88-vdW and 0.27 (30%) in RPBE. These are too few for a pass.", "A lower arrangement may exist. A fragment that is no step's reactant has seldom had such a start.", "Of 161 random states and tops on covered faces, a search twice as long from another seed found one lower by over 0.1 eV for 29 (18%), by 1.12 eV at most, and only a higher one for 25. It found one for 1 of the 2 that had none.", "In 14 random cases with no spin in the narrower cells, VASP's r²SCAN+rVV10 gave the saddles' heights over their two ends within 0.008 eV of this program's on average (1.0% of their mean size), and 0.04 eV at worst."], "search": "The learned potential PET-MAD relaxed 56 starts, and then 32 changes to the lowest. Another learned potential relaxed the lowest again. DFT relaxed 5 of the proposed structures.", "reaction": "Cl(g) → Cl*", "its_energy_eV": {"covered": {"rev-vdW-DF2": -2.95, "r²SCAN+rVV10": -3.06, "optB88-vdW": -2.92, "RPBE": -2.35, "range": "0.71 eV, 25% of their mean size (0.14 eV without RPBE)", "signs": "agree"}, "clean": {"rev-vdW-DF2": -3.22, "r²SCAN+rVV10": -3.4, "optB88-vdW": -3.12, "RPBE": -2.56}}, "rise_from_the_clean_face_eV": {"rev-vdW-DF2": 0.27, "r²SCAN+rVV10": 0.34, "optB88-vdW": 0.2, "RPBE": 0.21, "range": "0.14 eV, 55% of their mean size (0.14 eV without RPBE)", "signs": "agree"}, "in_rev-vdW-DF2": {"bonded": "Cl to 1 Ir", "bonded_on_the_clean_face": "Cl to 3 Ir", "bonds_to_the_slab_Å": {"Cl1–Ir(s)": [2.31]}, "bader_charge_e": -0.34, "work_function_eV": {"the_layer_alone": 6.13, "with_it": 6.33}, "wavenumbers_cm-1": "92 94 303", "to_the_nearest_spectators_Å": ["Cl1–O(l) 3.25", "Cl1–O(l) 3.27", "Cl1–O(l) 3.32"], "structure_Å": "Cl1 0.00 0.00 2.24; Ir(s) 0.00 -0.01 -0.06; O(l) -2.66 1.53 1.15; O(l) -0.03 -3.10 1.20; O(l) 2.70 1.63 1.20"}, "run_times": ["a search for a fragment's layers with the learned potential PET-MAD (114 atoms): 1,346 s on 16 vCPUs (AMD EPYC).", "anneals by molecular dynamics, and relaxations with a learned potential, and not DFT (102 atoms): 136 s on one shared H100.", "relaxations with a learned potential, and not DFT, 2 runs (102 to 103 atoms): 1 s each on one shared H100.", "rev-vdW-DF2 relaxation of a slab in our DFT code, 9 runs (102 to 103 atoms): 75 to 144 s each on 16 vCPUs (AMD EPYC, Intel Xeon).", "rev-vdW-DF2 single point on a slab in our DFT code, with a search for lower electronic states, 4 runs (102 to 103 atoms): 43 to 1,036 s each on 16 vCPUs (AMD EPYC, Intel Xeon).", "a search for a fragment's poses with the learned potential PET-MAD (97 atoms): 55 s on 16 vCPUs (AMD EPYC).", "a search for a fragment's poses among spectators with the learned potential PET-MAD (103 atoms): 121 s on 16 vCPUs (Intel Xeon).", "r²SCAN+rVV10 single point on a slab in our DFT code, with a search for lower electronic states, 2 runs (102 to 103 atoms): 228 to 280 s each on 16 vCPUs (AMD EPYC).", "optB88-vdW single point on a slab in our DFT code, with a search for lower electronic states, 2 runs (102 to 103 atoms): 60 to 84 s each on 16 vCPUs (AMD EPYC).", "RPBE single point on a slab in our DFT code, with a search for lower electronic states, 2 runs (102 to 103 atoms): 61 to 158 s each on 16 vCPUs (AMD EPYC, Intel Xeon).", "rev-vdW-DF2 force constants of an adsorbate by finite differences in our DFT code (103 atoms): 143 s on 16 vCPUs (AMD EPYC)."]}